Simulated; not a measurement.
{"material": "amorphous Si₇₅Ca₂₅ oxynitride with 18% N", "nominal_atomic_percent": {"Ca": 9.6, "N": 11.09, "O": 50.53, "Si": 28.79}, "how_its_cells_were_made": "The learned potential PET-MAD-S 1.6 cooled 6 melts of about 102 atoms (starting temperature 3900 to 4500 K) at 85 to 99 K/ps, with its pressure corrected to DFT's, to 45% of their starting temperature, and then to 300 K in a few ps. VASP, in r²SCAN+rVV10 without spin, then relaxed each glass's atoms and volume at 0 K. Springs kept the hot anions from pairing. So fast a quench leaves more disorder than a real glass has, and the composition may really crystallise or unmix.", "cell": "Number 6 of 6. One cell's values scatter about the glass's.", "atoms_in_the_cell": {"Ca": 10, "N": 12, "O": 52, "Si": 30}, "structure": {"method": "A learned potential's quench, last relaxed in r²SCAN+rVV10 by our DFT code.", "cubic_cell_side_angstrom": 11.18, "positions_angstrom": {"Ca": [[1.68, 2.06, 0.03], [2.84, 2.4, 6.83], [1.2, 10.43, 5.65], [2.06, 7.81, 2.46], [2.62, 7.57, 7.22], [8.2, 6.89, 6.54], [10.65, 6.2, 10.92], [11.08, 0.82, 8.59], [6.7, 1.65, 6.74], [5.48, 1.99, 0.85]], "N": [[4.51, 3.35, 2.4], [4.92, 5.25, 4.36], [0.96, 4.06, 4.49], [6.6, 6.38, 11.0], [5.9, 9.66, 3.7], [4.94, 6.78, 6.66], [1.29, 5.81, 9.54], [7.2, 8.26, 1.89], [7.46, 4.47, 5.75], [2.99, 2.01, 4.46], [9.14, 10.36, 9.2], [7.4, 0.39, 4.95]], "O": [[0.36, 1.46, 3.89], [5.24, 0.93, 3.08], [6.31, 5.31, 8.53], [1.24, 7.31, 0.48], [5.32, 10.2, 0.89], [8.17, 4.14, 10.09], [2.32, 8.31, 9.37], [8.82, 3.29, 1.23], [1.53, 3.21, 2.28], [7.68, 9.91, 11.04], [3.7, 10.36, 5.12], [0.42, 6.4, 3.37], [11.13, 9.82, 7.41], [6.81, 8.69, 9.08], [4.38, 10.02, 9.45], [3.37, 9.82, 2.63], [3.72, 6.55, 10.8], [3.48, 0.89, 0.9], [4.05, 7.85, 4.25], [5.43, 9.71, 7.1], [7.39, 11.13, 2.14], [8.51, 9.61, 6.61], [2.61, 5.47, 2.7], [2.76, 9.89, 7.34], [1.79, 0.01, 9.62], [10.46, 2.49, 10.4], [5.41, 4.3, 10.8], [9.17, 4.43, 3.63], [8.7, 5.93, 1.5], [3.53, 5.32, 8.35], [6.55, 0.16, 8.87], [10.97, 4.79, 1.69], [8.47, 9.23, 4.05], [7.94, 1.54, 10.6], [4.91, 5.99, 1.84], [5.65, 2.65, 4.77], [1.4, 4.24, 7.22], [8.64, 1.51, 8.04], [9.21, 8.03, 8.49], [2.31, 3.11, 9.3], [10.07, 11.08, 5.13], [2.82, 9.6, 0.22], [1.1, 8.58, 4.46], [5.01, 3.98, 6.75], [0.51, 1.47, 6.47], [1.04, 6.4, 5.91], [8.84, 7.73, 10.9], [6.68, 7.29, 4.59], [4.42, 0.92, 7.01], [9.89, 7.4, 5.29], [10.12, 4.77, 6.16], [9.39, 2.46, 5.29]], "Si": [[6.88, 9.86, 1.22], [2.07, 4.59, 8.74], [5.79, 9.88, 8.68], [5.88, 4.16, 5.31], [2.16, 6.98, 10.38], [6.55, 0.08, 3.58], [8.32, 8.92, 9.81], [1.57, 2.57, 3.79], [5.12, 6.81, 5.02], [6.77, 4.95, 10.04], [8.58, 10.42, 5.18], [4.28, 9.45, 3.93], [4.44, 2.26, 3.69], [7.12, 8.49, 3.58], [8.97, 4.03, 5.21], [9.4, 4.56, 2.08], [0.18, 7.3, 4.74], [8.97, 2.82, 10.83], [5.02, 5.86, 0.26], [10.62, 1.43, 5.24], [8.11, 0.58, 9.22], [3.75, 10.52, 1.16], [9.65, 9.46, 7.79], [4.96, 5.4, 7.59], [4.18, 4.9, 2.84], [7.78, 7.08, 0.81], [2.74, 9.9, 9.73], [4.09, 10.57, 6.72], [1.04, 4.84, 2.91], [0.57, 4.82, 5.95]]}}, "density": {"method": "The volume that VASP's r²SCAN+rVV10 gave after the learned potential's quench.", "known_error": "It was 4% from the measured density (root mean square) in 45 oxide glasses and dense films.", "g_per_cm3": 2.67}, "thermal_conductivity": {"method": "Calculated by the harmonic theory of Allen and Feldman, in r²SCAN+rVV10 without spin, by our plane-wave PAW DFT code. That relaxed the cell's atoms again at its volume, to 0.003 eV/Å, and found its force constants by perturbation theory, at 500 eV and Γ. They were interpolated to 4×4×4 wavevectors, with the long-ranged forces of the Born charges. A mode's diffusivity sums its couplings to the others by the heat flux, and we gave that sum's delta function a Gaussian's standard deviation of 1.4 meV, which is four spacings of the lower half of the modes. The modes have Bose–Einstein statistics, and the structure is frozen at every temperature. Anharmonicity, the long free paths of sound waves, any electrons' heat and a film's interfaces are left out.", "known_error": "It usually reads low, and it failed its check on films. For about 55 bulk oxide glasses at room temperature, it gave a median 0.8 of the measured value, and 0.65 to 1.1 for eight in ten. About a quarter of those were measured as diffusivities, which we multiplied by our own heat capacities. For 19 oxide and nitride films the median was 0.8 too, but that range was 0.5 to 1.6, and it predicted the changes between one laboratory's films no better than assuming none. In–Zn and In–Ga–Zn oxides read 0.45 to 0.75, and no oxide of Hf or Zr could be checked. Other temperatures are nearly unchecked, and the cold values can be much lower still, as Si₃N₄'s was at 100 K.", "cautions": ["Some of these results are doubtful; see the notes after them."], "at_300_k_w_per_m_k": 0.868, "along_x_y_and_z_at_300_k_w_per_m_k": [0.864, 0.779, 0.96], "by_temperature_w_per_m_k": {"100 K": 0.423, "150 K": 0.595, "200 K": 0.715, "250 K": 0.802, "300 K": 0.868, "400 K": 0.957, "500 K": 1.01, "600 K": 1.05}, "notes_on_the_results": {"cautions": ["In this cell, some interpolated modes away from Γ are imaginary, and are left out."]}}, "dielectric_response": {"method": "Perturbation theory in r²SCAN+rVV10 by our DFT code, on a shifted 2×2×2 mesh, with the ions' part from the harmonic modes at Γ. One soft mode can dominate that part in a cell.", "known_error": "These weren't themselves checked against measurements. In 356 oxide cells both constants were a median 2% above those of a method in VASP, whose static constant erred by about 25% against measured oxides. That one was 1.6 to 1.8 times too high for five of nine films with much La or Zr, and only 0.4 to 0.6 of the four highest measured constants, those of Nb₂O₅, SrTa₂O₆, LaLuO₃ and a bismuth borate.", "electronic_dielectric_constant": 2.7, "static_dielectric_constant": 7.83, "mean_born_charges_e": {"Ca": 2.39, "N": -2.08, "O": -1.8, "Si": 3.15}}, "run_times": ["r²SCAN+rVV10 relaxation, perturbation theory with a field and Allen–Feldman sums in our DFT code (104 atoms): 500 s on 16 vCPUs (AMD EPYC)."]}